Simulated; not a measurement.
{"material": "amorphous SiO₂/largely crystalline HfO₂ with an oxide layer of 50% B and 50% P", "family": "dipole layers between amorphous silica and largely crystalline hafnia", "design": {"dopant": "P", "codopant": "B", "share": 50}, "added_cations_1e14_per_cm2": {"B": 3.63, "P": 3.63}, "method": "Learned potentials made this structure. NEP89 quenched the two films, and PET-MAD relaxed them, and then, with every mass set to 25 u, melted the middle of the stack at 5000 K, held it at 3200 K for 4.5 ps, cooled it to 1400 K in 9 ps and then to 100 K, and relaxed it. r²SCAN at 500 eV (PAW, Γ point, dipole correction) then relaxed it for up to 12 steps, towards 0.12 eV/Å. Atoms tagged 0 stayed where the potentials put them, and those tagged 2 moved as one body. The undoped stacks' and crystalline oxides' values were calculated beforehand in the DFT code, with the same PAW files. A threshold shift is the vacuum step of a blank, which is the same stack with a layer of HfO₂, less this stack's. In trials with P alone, no chain of bonds joined the silica to the hafnia in 3 of 16 cells. The shift of such a cell is that of two separate faces with the oxide between them, and not of a bonded gate stack.", "check_against_measurements": "This method missed its check: for six elements, differences between mean shifts were 0.32 V off, where 0.25 was allowed and predicting no change gives 0.44. That supports a large change's direction, and not its size. The other quantities are unchecked. No measured shift was compared for B. No measured shift was compared for P.", "limits": "There is no silicon channel, gate metal or fixed charge, and the layer was put at the interface by hand. The potentials have no explicit long-range electrostatics. PET-MAD's energies favour large dipoles more than r²SCAN's do, so it probably exaggerates differences between layers. The slab's free faces can set its gap. The melt's height is fixed by an assumed volume for each oxide, which the added thickness mostly repeats.", "note": "This is one small glass. Its step scatters from glass to glass by 0.6 to 1.2 V, depending on the layer, so only the mean of many is a prediction. A state's shares are as the DFT code divides it among the atoms, and another division would give other shares.", "zero_of_the_shifts": "The blank only adds HfO₂ to HfO₂, which should shift nothing, yet its vacuum step lies 0.26 ± 0.05 V from that of the stack with no layer, for an unknown cause. So the zero of these shifts is unsure by about that much, and those from the blank were mostly more negative than the measured ones.", "threshold_shift_of_all_cells_V": {"mean": -0.343, "standard_error": 0.113, "cells": 126, "mean_from_the_stack_with_no_layer": -0.078}, "r2SCAN": {"vacuum_step_hafnia_less_silica_eV": -1.439, "slab_gap_eV": 4.122, "highest_filled_state_shares": {"O": 0.95, "Si": 0.0, "Hf": 0.01, "P": 0.03, "B": 0.0}, "lowest_empty_state_shares": {"O": 0.39, "Si": 0.0, "Hf": 0.6, "P": 0.0, "B": 0.0}, "threshold_shift_V": 0.172, "largest_force_left_eV_per_angstrom": 0.093, "dopants": {"B": {"effective_coordination_number": 3.09, "oxygen_bond_angstrom": 1.385, "share_of_its_oxygens_on_Si": 0.08, "share_of_its_oxygens_on_Hf": 0.75}, "P": {"effective_coordination_number": 3.82, "oxygen_bond_angstrom": 1.535, "share_of_its_oxygens_on_Si": 0.14, "share_of_its_oxygens_on_Hf": 0.5}}, "Si_O_Si_bridges": 46, "oxygens_on_one_Si": 4, "O_O_bonds": 0}, "structure_from_the_learned_potentials": {"cell_angstrom": [10.5, 10.5, 30.0], "elements": "O O Si O O O O O O Si Si O Si Si Si O O O Si O O O Si O O O Si Si O O Si O O O Si O Si O O Si O O O O O Si O Si O Si Si O O Si Si Si O O O O O Si O O O O Si Si O O O O Hf O O Hf Hf O O Hf O O O Hf O O O O O O O O O Hf O O O Hf Hf O O Hf O Hf O O Hf O Hf O Hf O O O Hf O Hf Hf O O O O O Hf Hf O Hf Hf Hf Hf O O O O O O Hf O O O O Hf O O O P O B O P O O B P O B O O O O B O O O O O O P", "tags": "011110111000001011111011111000010110111000100010011000110110111011010101211221211111222112112222112221111222212121111222221121121111112211222222111111111111111111111111", "positions_angstrom": [[4.499, 5.243, 8.305], [1.829, 2.501, 10.046], [5.644, 9.471, 13.192], [2.934, 7.676, 17.49], [4.957, 8.064, 12.734], [5.368, 9.921, 8.135], [6.294, 5.689, 12.609], [6.791, 10.038, 12.186], [10.444, 6.579, 10.895], [0.792, 3.009, 8.956], [7.914, 2.068, 6.682], [8.447, 5.785, 8.815], [2.76, 0.124, 5.941], [0.438, 2.083, 6.171], [9.087, 6.792, 9.926], [2.792, 8.955, 5.528], [0.227, 7.378, 13.613], [9.334, 8.224, 9.206], [0.301, 7.742, 12.027], [7.888, 6.792, 11.008], [0.654, 10.042, 9.873], [0.823, 3.657, 5.786], [4.922, 6.522, 12.264], [6.054, 1.014, 10.143], [9.72, 8.927, 11.743], [8.457, 10.492, 10.132], [1.528, 2.13, 11.597], [3.788, 9.513, 8.329], [1.086, 4.467, 8.237], [6.609, 2.054, 5.676], [2.963, 7.455, 6.359], [4.73, 6.546, 10.63], [4.731, 3.863, 6.051], [6.462, 4.66, 10.176], [4.922, 5.115, 9.86], [4.02, 1.155, 5.523], [3.737, 3.936, 12.242], [3.036, 6.489, 15.466], [1.752, 8.424, 11.678], [8.201, 5.135, 7.358], [9.337, 1.757, 5.928], [6.716, 5.608, 6.789], [10.482, 2.316, 12.056], [8.079, 3.522, 7.386], [2.84, 0.066, 7.56], [6.01, 0.874, 8.551], [4.714, 2.813, 12.906], [5.057, 2.26, 6.209], [9.622, 5.495, 6.588], [9.206, 2.942, 11.254], [7.306, 0.601, 11.09], [3.342, 8.028, 7.836], [1.396, 0.926, 5.481], [5.08, 5.308, 6.776], [1.996, 9.795, 10.805], [7.322, 5.323, 11.418], [7.493, 1.018, 7.872], [2.06, 0.609, 11.791], [0.587, 6.631, 15.972], [1.676, 6.366, 6.376], [4.007, 4.028, 10.643], [4.405, 1.623, 13.978], [9.82, 3.088, 9.737], [4.261, 6.503, 5.978], [3.331, 9.654, 9.903], [8.603, 4.376, 11.724], [0.707, 5.04, 6.725], [9.67, 9.47, 10.201], [0.707, 1.94, 7.753], [2.271, 3.269, 12.464], [5.08, 1.998, 7.822], [7.967, 1.961, 11.632], [9.156, 4.612, 22.98], [5.67, 10.077, 20.92], [5.895, 2.006, 20.191], [3.905, 2.026, 24.086], [7.405, 2.026, 24.087], [0.722, 2.771, 19.801], [5.654, 5.975, 24.46], [2.159, 9.099, 18.667], [3.83, 10.067, 18.889], [5.784, 7.246, 20.095], [0.347, 8.36, 19.577], [8.098, 9.451, 17.016], [0.401, 8.749, 22.704], [9.157, 3.17, 24.509], [3.904, 8.748, 22.701], [3.985, 5.04, 18.809], [7.425, 4.634, 19.019], [3.908, 6.026, 22.502], [8.878, 1.976, 20.241], [8.914, 5.994, 14.75], [7.399, 8.747, 22.702], [9.149, 9.861, 22.987], [7.402, 6.028, 22.502], [9.15, 0.726, 24.46], [2.181, 4.943, 20.778], [0.557, 6.474, 20.423], [5.652, 9.864, 22.99], [7.409, 3.498, 22.694], [2.154, 3.168, 24.503], [0.233, 0.93, 20.408], [2.092, 10.47, 20.805], [5.5, 3.628, 19.129], [9.192, 4.868, 20.921], [0.405, 6.029, 22.5], [5.657, 4.614, 22.979], [5.653, 0.73, 24.466], [0.401, 7.271, 24.09], [7.326, 0.242, 18.334], [3.903, 7.272, 24.09], [8.726, 8.526, 18.575], [9.149, 8.416, 24.514], [5.636, 4.794, 20.889], [9.333, 3.705, 19.276], [2.458, 7.455, 20.147], [7.374, 6.15, 20.421], [0.403, 2.025, 24.084], [2.152, 5.972, 24.456], [3.907, 3.496, 22.692], [2.153, 0.726, 24.457], [0.401, 0.778, 22.501], [6.457, 8.404, 16.813], [7.33, 0.552, 20.208], [7.399, 7.272, 24.091], [1.573, 2.097, 17.229], [1.526, 2.889, 15.389], [2.152, 9.86, 22.985], [4.074, 0.773, 20.348], [4.066, 6.321, 20.391], [0.337, 5.18, 18.889], [8.695, 0.732, 16.058], [9.19, 9.884, 20.669], [2.946, 1.824, 14.634], [3.91, 0.778, 22.503], [2.152, 8.415, 24.513], [2.146, 3.947, 18.93], [9.06, 7.364, 20.58], [7.4, 0.778, 22.504], [0.405, 3.498, 22.69], [5.65, 8.419, 24.519], [2.156, 4.612, 22.979], [9.153, 5.974, 24.458], [5.655, 3.172, 24.505], [9.404, 8.4, 15.583], [8.902, 2.223, 16.044], [5.436, 4.27, 15.318], [5.708, 8.628, 15.732], [3.783, 5.47, 12.817], [6.083, 3.06, 15.817], [5.551, 1.722, 15.16], [0.644, 0.315, 18.563], [1.405, 0.731, 17.456], [9.842, 7.104, 14.933], [3.565, 2.566, 19.398], [3.48, 7.561, 16.286], [7.656, 2.972, 15.431], [1.958, 4.582, 16.806], [4.382, 8.339, 15.643], [4.539, 0.153, 13.322], [9.427, 8.532, 19.774], [1.501, 4.76, 14.506], [10.086, 2.52, 15.099], [6.33, 9.226, 14.644], [1.967, 10.198, 16.846], [5.994, 2.841, 17.334], [9.181, 2.859, 17.402], [1.767, 5.667, 15.691]]}, "structure_after_r2SCAN": {"cell_angstrom": [10.5, 10.5, 30.0], "elements": "O O Si O O O O O O Si Si O Si Si Si O O O Si O O O Si O O O Si Si O O Si O O O Si O Si O O Si O O O O O Si O Si O Si Si O O Si Si Si O O O O O Si O O O O Si Si O O O O Hf O O Hf Hf O O Hf O O O Hf O O O O O O O O O Hf O O O Hf Hf O O Hf O Hf O O Hf O Hf O Hf O O O Hf O Hf Hf O O O O O Hf Hf O Hf Hf Hf Hf O O O O O O Hf O O O O Hf O O O P O B O P O O B P O B O O O O B O O O O O O P", "tags": "011110111000001011111011111000010110111000100010011000110110111011010101211221211111222112112222112221111222212121111222221121121111112211222222111111111111111111111111", "positions_angstrom": [[4.499, 5.243, 8.305], [1.844, 2.516, 10.046], [5.809, 9.429, 13.18], [3.273, 7.541, 17.491], [5.035, 8.063, 12.734], [5.368, 9.921, 8.135], [6.35, 5.698, 12.602], [6.922, 9.966, 12.124], [10.494, 6.547, 10.857], [0.792, 3.009, 8.956], [7.914, 2.068, 6.682], [8.447, 5.785, 8.815], [2.76, 0.124, 5.941], [0.438, 2.083, 6.171], [9.126, 6.779, 9.911], [2.792, 8.955, 5.528], [0.375, 7.29, 13.568], [9.375, 8.208, 9.193], [0.382, 7.696, 11.99], [7.938, 6.789, 11.004], [0.716, 10.014, 9.851], [0.823, 3.657, 5.786], [4.975, 6.519, 12.265], [6.109, 0.996, 10.142], [9.798, 8.884, 11.721], [8.549, 10.497, 10.1], [1.58, 2.118, 11.596], [3.788, 9.513, 8.329], [1.086, 4.467, 8.237], [6.609, 2.054, 5.676], [2.963, 7.455, 6.359], [4.756, 6.544, 10.636], [4.731, 3.863, 6.051], [6.488, 4.674, 10.164], [4.944, 5.12, 9.855], [4.02, 1.155, 5.523], [3.831, 3.908, 12.232], [3.259, 6.449, 15.41], [1.825, 8.391, 11.647], [8.201, 5.135, 7.358], [9.337, 1.757, 5.928], [6.716, 5.608, 6.789], [10.543, 2.348, 12.06], [8.079, 3.522, 7.386], [2.84, 0.066, 7.56], [6.01, 0.874, 8.551], [4.892, 2.844, 12.872], [5.057, 2.26, 6.209], [9.622, 5.495, 6.588], [9.25, 2.939, 11.262], [7.385, 0.579, 11.057], [3.342, 8.028, 7.836], [1.396, 0.926, 5.481], [5.08, 5.308, 6.776], [2.041, 9.78, 10.802], [7.362, 5.323, 11.405], [7.493, 1.018, 7.872], [2.085, 0.587, 11.79], [0.825, 6.568, 15.957], [1.676, 6.366, 6.376], [4.044, 4.016, 10.629], [4.706, 1.649, 13.962], [9.829, 3.078, 9.733], [4.261, 6.503, 5.978], [3.378, 9.661, 9.905], [8.63, 4.366, 11.72], [0.707, 5.04, 6.725], [9.734, 9.446, 10.184], [0.707, 1.94, 7.753], [2.398, 3.181, 12.495], [5.08, 1.998, 7.822], [8.029, 1.934, 11.63], [9.645, 4.474, 23.018], [6.157, 9.937, 20.964], [6.371, 1.866, 20.214], [4.394, 1.887, 24.124], [7.894, 1.888, 24.126], [1.196, 2.633, 19.851], [6.142, 5.836, 24.499], [2.626, 8.99, 18.708], [4.323, 9.905, 18.937], [6.256, 7.081, 20.127], [0.83, 8.235, 19.629], [8.453, 9.375, 17.032], [0.89, 8.61, 22.742], [9.646, 3.032, 24.548], [4.393, 8.61, 22.739], [4.438, 4.89, 18.833], [7.893, 4.456, 19.074], [4.397, 5.888, 22.54], [9.36, 1.829, 20.267], [9.118, 5.93, 14.81], [7.888, 8.608, 22.741], [9.638, 9.722, 23.025], [7.891, 5.89, 22.54], [9.639, 0.588, 24.498], [2.654, 4.793, 20.812], [1.019, 6.334, 20.449], [6.141, 9.726, 23.028], [7.898, 3.359, 22.732], [2.642, 3.029, 24.542], [0.719, 0.797, 20.448], [2.582, 10.327, 20.848], [5.953, 3.474, 19.153], [9.676, 4.727, 20.957], [0.894, 5.89, 22.539], [6.146, 4.476, 23.017], [6.142, 0.591, 24.504], [0.89, 7.133, 24.128], [7.71, 0.151, 18.373], [4.392, 7.134, 24.128], [9.256, 8.508, 18.54], [9.637, 8.278, 24.553], [6.098, 4.639, 20.922], [9.798, 3.558, 19.312], [2.936, 7.305, 20.178], [7.84, 5.983, 20.456], [0.892, 1.886, 24.122], [2.641, 5.834, 24.495], [4.396, 3.358, 22.73], [2.642, 0.587, 24.495], [0.889, 0.639, 22.539], [6.815, 8.339, 16.779], [7.806, 0.412, 20.248], [7.888, 7.134, 24.129], [2.02, 2.036, 17.28], [1.842, 2.848, 15.442], [2.641, 9.721, 23.023], [4.561, 0.628, 20.381], [4.534, 6.163, 20.423], [0.802, 5.034, 18.93], [8.962, 0.654, 16.059], [9.668, 9.742, 20.698], [3.296, 1.854, 14.712], [4.399, 0.639, 22.541], [2.641, 8.277, 24.551], [2.612, 3.805, 18.952], [9.499, 7.221, 20.516], [7.889, 0.64, 22.542], [0.894, 3.359, 22.728], [6.139, 8.28, 24.557], [2.645, 4.473, 23.017], [9.642, 5.836, 24.497], [6.144, 3.034, 24.543], [9.673, 8.356, 15.55], [9.245, 2.13, 16.062], [5.856, 4.294, 15.33], [6.036, 8.534, 15.706], [3.853, 5.441, 12.814], [6.46, 3.051, 15.794], [5.926, 1.755, 15.062], [1.16, 0.211, 18.603], [1.911, 0.652, 17.49], [10.06, 7.035, 14.926], [4.031, 2.42, 19.44], [3.789, 7.449, 16.27], [8.042, 2.941, 15.456], [2.278, 4.542, 16.803], [4.727, 8.178, 15.645], [4.764, 0.165, 13.337], [9.905, 8.422, 19.766], [1.712, 4.69, 14.521], [10.441, 2.377, 15.118], [6.572, 9.155, 14.587], [2.485, 10.132, 16.874], [6.334, 2.766, 17.302], [9.582, 2.733, 17.423], [2.013, 5.613, 15.684]]}, "run_times": ["melt and quench of 2 cells with the learned potential PET-MAD, 64 runs (168 atoms): 2,124 to 6,098 s each on 4 vCPUs (AMD EPYC, Intel Xeon).", "r²SCAN relaxation, 128 runs (168 atoms): 118 to 1,279 s each on 16 vCPUs (AMD EPYC, Intel Xeon).", "HSE06 single point, 4 runs (168 atoms): 417 to 1,063 s each on 16 vCPUs (AMD EPYC, Intel Xeon)."]}